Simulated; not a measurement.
{"formula": "Na(O2)2", "space_group": "P4/mbm", "property": "orbital make-up of the electronic states", "method": {"name": "r²SCAN, with Löwdin's projections of the states", "program": "our DFT code", "known_error": "In our tests on 61 crystals, our DFT code and VASP agreed within 0.05 eV on a centre and 1 point on a share nine times in ten, but another choice of orbitals often changes a share by 10 to 60% of itself, and typically moves a centre by 0.1 eV, or by 0.3 for an early metal's d and 0.7 for a metal's p."}, "notes": ["Our DFT code projects the states on free atoms' orbitals, made orthogonal by Löwdin's method, and our own script averages over energy, so counts and shares are approximate.", "A shell's centre is the mean energy of the middle 80% of its filled states, over all its element's atoms, and its marks are the means around their 10% and 90% points. Its count includes its share of the bonds, so a formally empty shell has one too.", "What a shell has below the lowest energy that is counted, as in the 2s bands of N, O and F, is left out, so its count can be short.", "Energies are from the valence-band top, and states are counted down to −12 eV. A shell may have gaps between its marks, so its centre is a mean and needn't be a level. Weight in a distant band can pull a mark far out, and the centre too.", "The shares of the highest filled and the lowest empty state are means over any states that are degenerate with them. Those within 0.3 eV can differ, since a flatter band nearby can outweigh that state.", "The rest of the states lies in shells that aren't named, such as most elements' outer s, or in no orbital, as between the atoms. Most metals' empty p shells aren't projected on, so their neighbours' counts and shares take in part of that weight.", "The remaining notes are on the crystal's structure and ground state.", "Where the moments lie on non-metals, the gap in r²SCAN can be far narrower than a hybrid functional's.", "r²SCAN can choose the wrong magnetic order, or give one to a crystal that really has none."], "caution": "The crystal's structure or ground state is in some doubt; see the notes after the results.", "structure": {"cell": {"a": 5.586, "c": 4.098}, "sites": [["Na", "2a", 0, 0, 0], ["O", "8k", 0.2139, 0.7139, 0.3467]], "relaxed_in": "r²SCAN", "starting_structure": "a calculated one from the Alexandria database"}, "values": {"filled_shells": {"O 2p": {"electrons_per_atom": 4.0, "centre_eV": -5.52, "lower_mark_eV": -8.3, "upper_mark_eV": -1.0}}, "shares_within_0.3_eV_of_the_valence_band_top_percent": {"O 2p": 98, "the rest": 2}, "shares_within_0.3_eV_of_the_conduction_band_bottom_percent": {"O 2p": 98, "the rest": 2}, "shares_of_the_highest_filled_state_percent": {"O 2p": 99, "the rest": 1}, "shares_of_the_lowest_empty_state_percent": {"O 2p": 97, "the rest": 3}}, "ground_state": {"method": "r²SCAN", "program": "our DFT code", "energy_above_hull_meV_per_atom": 0, "magnetic_order": "antiferromagnetic"}, "notes_on_the_results": {"notes": ["The remaining notes are on the crystal's structure and ground state.", "In its magnetic order, a distortion strains the crystal by up to 1.8% and shifts atoms by up to 0.09 Å, which is averaged out in the structure that is given."]}, "run_times": {"this_property": ["Our DFT code, r²SCAN single point with density of states (20 atoms, 150 k-points, 810-point k-mesh for the density of states, spin-polarised): 77 s on 16 vCPUs (Intel Xeon)."]}}